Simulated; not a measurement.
{"formula": "InAlN2", "space_group": "I-42d", "property": "electronic permittivity and Born charges", "method": {"name": "HSE06 perturbation theory, with the ions held, on the structure from r²SCAN", "program": "dft", "known_error": "In our tests of HSE06 on 19 crystals without moments, the electronic permittivity was typically 2% from the measured one, and at worst 35% too low."}, "notes": ["Those differ slightly, which adds to the error of any difference between the runs, and can by itself fail a check.", "The indices and the reflectance, at normal incidence, hold well below the gap and above the vibrations, and the polarisability is by Clausius and Mossotti's relation. A single permittivity is a mean over directions, and the single index and the reflectance follow from the mean electronic permittivity. The principal indices are listed lowest first, and the birefringence is their spread.", "Tensors have x along a and y in the plane of a and b, and a Born tensor is that of the atom at its site's listed position, with a row for each direction of the field.", "The structure's stability wasn't tested in HSE06.", "The remaining notes are on the crystal's structure and ground state.", "The gap in r²SCAN is typically 20 to 30% too narrow, by our tests."], "caution": "Some of these results are doubtful; see the notes after them.", "structure": {"cell": {"a": 4.707, "c": 9.184}, "sites": [["In", "4a", 0, 0, 0], ["Al", "4b", 0, 0, 0.5], ["N", "8d", 0.2985, 0.25, 0.125]], "relaxed_in": "r²SCAN", "starting_structure": "a calculated one from the Alexandria database"}, "values": {"electronic_permittivity": 5.32, "refractive_index": 2.31, "principal_refractive_indices": [2.285, 2.317, 2.317], "birefringence": 0.032, "reflectance_below_the_gap": 0.156, "electronic_polarisability_Å3_per_formula_unit": 7.17, "electronic_permittivity_tensor": [[5.37, 0, 0], [0, 5.37, 0], [0, 0, 5.22]], "born_charges_e": [{"site": "In", "mean": 2.84, "tensor": [[2.83, -0.24, 0], [0.24, 2.83, 0], [0, 0, 2.86]]}, {"site": "Al", "mean": 2.55, "tensor": [[2.58, 0.36, 0], [-0.36, 2.58, 0], [0, 0, 2.49]]}, {"site": "N", "mean": -2.69, "tensor": [[-2.71, 0, 0], [0, -2.7, 0.19], [0, 0.14, -2.68]]}]}, "ground_state": {"method": "r²SCAN", "program": "dft", "energy_above_hull_meV_per_atom": 35, "magnetic_order": "none"}, "notes_on_the_results": {"notes": ["The field's k-mesh was a little too coarse. So HSE06's response is corrected by two thirds of the change that r²SCAN shows from that mesh to a converged one, since HSE06's electronic permittivity changed by about that share in our tests. Uncorrected, the mean electronic permittivity is 5.25.", "The remaining notes are on the crystal's structure and ground state.", "Another structure of this formula, one from the Materials Project in space group Pna2_1, lies 22 meV per atom below the crystal."]}, "run_times": {"this_property": ["HSE06 single point (8 atoms, 75 k-points): 7 s on 16 vCPUs (AMD EPYC).", "HSE06 DFPT permittivity and Born charges with their ground state (8 atoms, 75 k-points): 4.5 min on 16 vCPUs (AMD EPYC).", "r²SCAN DFPT permittivity and Born charges with their ground state (8 atoms, 75 k-points): 37 s on 4 vCPUs (AMD EPYC).", "r²SCAN DFPT permittivity and Born charges with their ground state (8 atoms, 128 k-points, 128-point k-mesh for the density and further k-points of its own for the field's response): 26 s on 4 vCPUs (AMD EPYC).", "Together these used 79 vCPU-minutes."]}}